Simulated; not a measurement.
{"what": "The passage of one Pd atom through monolayer 1T-SnS₂ with two S vacancies, one in each face and as close as they can be.", "series": ["Metals through monolayer 1T-SnS₂ with two S vacancies, one in each face and as close as they can be (the metal changes)", "Pd through openings in monolayer 1T-SnS₂ (the opening changes)", "Pd through sheets with two chalcogen vacancies, one in each face and as close as they can be (the sheet changes)"], "method": "Plane-wave PAW DFT in our DFT code, with a smooth cutoff about 390 eV, Gaussian smearing of 0.01 eV, a dipole correction and a search for lower electronic states at each minimum and top. Structures, and every value that names no other method, are from r²SCAN+rVV10 on Γ alone, at its own lattice constant. The values of HSE06+rVV10, rev-vdW-DF2, RPBE are single points at those structures, and not their own minima or saddles. HSE06's rVV10 has our DFT code's own fitted damping. RPBE has no dispersion. Each value under energies includes the change that r²SCAN+rVV10 gave on a Γ-centred 3×3 k-mesh. The periodic cell is neutral, with one guest, and the sheet free-standing, with no substrate, metal film or field. Energies are static, with no zero-point or thermal terms, and with collinear spin and no spin–orbit coupling.", "search": "The learned potential PET-MAD-S 1.6 proposed the structures: it dropped the atom on up to ten spots of each face (or of one, where they're alike) and put it at 16 random places in the sheet, all within 3.4 Å of the defect's middle, and relaxed 12 ways through, of which 2 had their minima relaxed in DFT. The minima and tops given here were then relaxed in r²SCAN+rVV10, with every atom free and the cell fixed, the tops by a climbing elastic band. The atom was also dropped into the widest channel, and straight over the potential's best landing, in r²SCAN+rVV10 itself. The path is the lowest over all those hops, which may be joined through copies by symmetry. Hops that looked far lower than the highest weren't climbed. No path was tried on which the atom stays behind in place of one of the sheet's, so a lower route may exist.", "lab_check": "The barriers are unchecked, as we found no measured one for a metal's passage through a known opening. Against related measurements, mostly on supported sheets or bulk crystals, r²SCAN+rVV10 missed two of our marks. Taking a top under the free atom's energy plus 0.3 eV as passable, it gave 4 of 5 reported outcomes (3 of them inferred with DFT's help), but not the only one that was blocked, Au at bilayer silica. For K on graphene it gave a binding 46% (0.46 eV) stronger, and a height just over 7% lower, than those on graphite, against marks of 25% and 7%. It met our marks on 6 bond lengths in graphene's holes (1.2% off on average; 4 are EXAFS fits of N-doped carbon powders) and on adatoms' sites and magnetism (5 of 6 right, but not Co's site).", "known_errors": "The search can miss a lower path or minimum. A second one, with other random starts and twice the effort, moved 5 of 58 random cases' barriers by over 0.1 eV: one down by 0.4 eV (53%), and four up by 8 to 14%. Another learned potential led DFT to a barrier over 0.1 eV lower in 2 of 27 (by 4 to 5%), and to such a deeper minimum in 1 of 28 (by 7% of its binding). Cells about twice as large moved 10 barriers by 0.05 eV on average (1.5% of their mean, but 45% of the smallest), and their binding energies by up to 7%, though the cases that depend most on the k-mesh weren't among them. In 4 cases VASP, on the same structures, differed by up to 0.02 eV in the barrier (at most 8%) and up to 0.13 eV in the binding energy (29% of that one).", "definitions": "A minimum counts if the guest has pulled none of the sheet's atoms from its place and lies within 4.2 Å of the defect's axis, or else only where no other was found. A landing is the lowest such one that an atom dropped from that side relaxed into, which can lie within the sheet, or at which the proposed paths stopped at over 2.0 Å from the middle on that side, if the way from there has the same top. A barrier is the path's top over that landing, so it leaves out the energy to get away again afterwards. The binding energy is the free atom's and the empty sheet's, less that of the deepest minimum that counts, which needn't lie on the path. A height is over the sheet's middle plane, as that lies about the atom. The solid metal is fcc Pd. An atom is out of its place if it has lost over half of its bonds or, except at a landing, if the guest has taken its site. Such exchanges weren't searched for, and can lie much deeper.", "empty_sheet": {"cell": "Sn16S30", "unstrained_lattice_constant_A": 3.655, "faces_are_alike": true, "widest_straight_channel_radius_to_the_nuclei_A": 2.09, "cell_moment_muB": {"r²SCAN+rVV10": 0.0, "HSE06+rVV10": 0.0, "rev-vdW-DF2": 0.0, "RPBE": 0.0}, "highest_filled_and_lowest_empty_level_from_the_upper_vacuum_eV": {"r²SCAN+rVV10": [-6.17, -5.03], "HSE06+rVV10": [-6.42, -4.85]}, "about": "This is the lowest form that was found from starts near the plain cut. One whose atoms have hopped to other sites could be lower.", "largest_move_as_the_opening_relaxed_A": 0.64}, "free_atom_moment_muB": {"r²SCAN+rVV10": 0.0, "HSE06+rVV10": 0.0, "rev-vdW-DF2": 0.0, "RPBE": 0.0}, "energies": {"barrier_from_above_eV": {"r²SCAN+rVV10": 1.56, "HSE06+rVV10": 1.62, "rev-vdW-DF2": 1.42, "RPBE": 1.39}, "binding_energy_eV": {"r²SCAN+rVV10": 4.85, "HSE06+rVV10": 4.37, "rev-vdW-DF2": 4.29, "RPBE": 3.32}, "top_over_the_free_atom_eV": {"r²SCAN+rVV10": -3.29, "HSE06+rVV10": -2.75, "rev-vdW-DF2": -2.87, "RPBE": -1.93}, "deepest_minimum_over_the_solid_metal_eV": {"r²SCAN+rVV10": -0.41}, "top_over_the_solid_metal_eV": {"r²SCAN+rVV10": 1.15}, "deepest_minimum_over_an_adatom_on_the_perfect_sheet_eV": {"r²SCAN+rVV10": -1.26, "HSE06+rVV10": -1.32, "rev-vdW-DF2": -0.96, "RPBE": -0.94}, "top_over_an_adatom_on_the_perfect_sheet_eV": {"r²SCAN+rVV10": 0.3, "HSE06+rVV10": 0.29, "rev-vdW-DF2": 0.46, "RPBE": 0.45}}, "agreement": {"barrier_from_above": "The 4 functionals span 0.23 eV (15% of r²SCAN+rVV10's value), and agree on the sign.", "binding_energy": "The 4 functionals span 1.53 eV (32% of r²SCAN+rVV10's value), and agree on the sign.", "top_over_the_free_atom": "The 4 functionals span 1.36 eV (41% of r²SCAN+rVV10's value), and agree on the sign."}, "rates": {"about": "log₁₀ of the passages a second of an atom at the upper landing, by Arrhenius's law with an assumed, and not calculated, attempt frequency of 10¹³ per second. It leaves out getting away on the far side, and the atom's leaving by easier ways.", "at_100_C": {"r²SCAN+rVV10": -8.1, "HSE06+rVV10": -8.9, "rev-vdW-DF2": -6.2, "RPBE": -5.8, "spread_in_decades": 3.1}, "at_400_C": {"r²SCAN+rVV10": 1.3, "HSE06+rVV10": 0.9, "rev-vdW-DF2": 2.4, "RPBE": 2.6, "spread_in_decades": 1.7}}, "landing_from_above": {"height_A": 0.66, "nearest_neighbours_A": {"S": [2.43, 2.43], "Sn": [2.52, 2.52, 2.62]}, "guest_hirshfeld_moment_muB": 0.0, "guest_bader_charge_e": -0.2, "sheet_bonds_opened": ["S–Sn from 2.74 to 3.26 Å"], "sheet_bonds_made": ["S–Sn from 2.97 to 2.42 Å"], "largest_move_of_a_sheet_atom_A": 1.16, "cell_moment_muB": {"r²SCAN+rVV10": 0.0, "HSE06+rVV10": 0.0, "rev-vdW-DF2": 0.0, "RPBE": 0.0}, "highest_filled_and_lowest_empty_level_from_the_upper_vacuum_eV": {"r²SCAN+rVV10": [-6.19, -4.97], "HSE06+rVV10": [-6.43, -4.79]}}, "top_of_the_path": {"height_A": -0.44, "nearest_neighbours_A": {"S": [2.4], "Sn": [2.52, 2.53, 2.56]}, "guest_hirshfeld_moment_muB": 0.0, "guest_bader_charge_e": -0.25, "sheet_bonds_opened": ["S–Sn from 2.63 to 4.17 Å"], "largest_move_of_a_sheet_atom_A": 1.32, "cell_moment_muB": {"r²SCAN+rVV10": 0.0, "HSE06+rVV10": 0.0, "rev-vdW-DF2": 0.0, "RPBE": 0.0}, "highest_filled_and_lowest_empty_level_from_the_upper_vacuum_eV": {"r²SCAN+rVV10": [-5.8, -5.04], "HSE06+rVV10": [-6.15, -4.88]}, "energy_of_bending_the_sheet_alone_eV": 0.98}, "path": {"about": "From above to below, in r²SCAN+rVV10, without the finer mesh. Energies count from the landing from above, and the images' include the smearing's entropy.", "steps": [{"minimum_eV": 0.0, "height_A": 0.66, "nearest_neighbours_A": {"S": [2.43, 2.43], "Sn": [2.52, 2.52, 2.62]}}, {"hop": "climbed", "top_eV": 1.04, "images_height_A": [0.66, 0.77, 0.91, 0.74, 0.62, 0.87, 0.85], "images_eV": [0.0, 0.29, 1.04, 1.01, 0.97, 0.76, 0.43], "images_cell_moment_muB": [0, 0, 0, 0, 0, 0, 0]}, {"minimum_eV": 0.43, "height_A": 0.85, "nearest_neighbours_A": {"S": [2.5, 2.51], "Sn": [2.64, 2.68, 2.78]}}, {"hop": "climbed", "top_eV": 1.62, "images_height_A": [0.85, 0.66, 0.23, -0.44, -0.68, -0.78, -0.85, -0.77, -0.67], "images_eV": [0.43, 0.66, 0.92, 1.62, 1.43, 1.39, 0.64, 0.1, 0.0], "images_cell_moment_muB": [0, 0, 0, 0, 0, 0, 0, 0, 0]}, {"minimum_eV": 0.0, "height_A": -0.66, "nearest_neighbours_A": {"S": [2.43, 2.43], "Sn": [2.52, 2.52, 2.62]}}], "crosses_this_far_from_the_axis_A": 1.0, "higher_paths_tops_eV": [1.65]}, "structures": {"about": "Cartesian positions in Å, from r²SCAN+rVV10, of the guest and of 24 of the sheet's atoms about its way.", "cell": [[14.62, 0.0, 0.0], [-7.31, 12.662, 0.0], [0.0, 0.0, 17.0]], "empty": ["Sn -0.93 1.43 -0.62", "Sn -2.73 4.71 -0.12", "S -0.83 3.43 1.08", "S -2.94 2.68 -1.66", "Sn 2.73 -4.71 0.12", "Sn 0.93 -1.43 0.62", "S 2.94 -2.68 1.66", "S 0.83 -3.43 -1.08", "Sn 2.96 1.70 -0.58", "S 4.48 0.63 1.28", "S 2.75 -0.53 -1.54", "Sn 0.91 4.70 -0.26", "S 2.71 3.53 1.17", "S 1.10 2.77 -1.89", "S -0.95 5.84 -1.61", "Sn 4.54 -1.55 -0.04", "S 4.83 2.78 -1.72", "Sn -4.54 1.55 0.04", "S -2.75 0.53 1.54", "S -4.48 -0.63 -1.28", "Sn -0.91 -4.70 0.26", "Sn -2.96 -1.70 0.58", "S -1.10 -2.77 1.89", "S -2.71 -3.53 -1.17"], "landing_from_above": ["Pd -0.78 -0.45 0.62", "Sn -0.79 1.81 -0.50", "Sn -2.74 4.77 -0.05", "S -0.87 3.58 1.28", "S -2.85 2.64 -1.57", "Sn 2.76 -4.76 -0.05", "Sn 1.17 -1.59 -0.50", "S 2.66 -2.55 1.27", "S 0.86 -3.79 -1.57", "Sn 2.66 1.54 0.20", "S 4.71 0.40 1.52", "S 2.96 -0.59 -1.79", "Sn 0.96 4.77 -0.11", "S 2.70 3.88 1.52", "S 0.97 2.86 -1.79", "S -0.93 5.82 -1.53", "Sn 4.61 -1.55 -0.11", "S 4.52 2.61 -1.30", "Sn -4.52 1.55 0.12", "S -2.78 0.43 1.69", "S -4.50 -0.59 -1.31", "Sn -0.92 -4.69 0.11", "Sn -3.04 -1.75 0.39", "S -1.02 -2.62 1.68", "S -2.76 -3.60 -1.32"], "top_of_the_path": ["Pd 0.71 0.62 -0.48", "Sn -1.45 1.07 -1.78", "Sn -2.67 4.76 0.07", "S -0.95 3.69 1.42", "S -3.06 2.93 -1.79", "Sn 2.75 -4.73 0.18", "Sn 0.86 -1.63 0.67", "S 2.88 -2.63 1.68", "S 0.86 -3.50 -1.08", "Sn 3.02 1.62 -0.30", "S 4.59 0.57 1.39", "S 3.03 -0.51 -1.68", "Sn 0.80 4.63 -0.02", "S 2.73 3.56 1.33", "S 0.87 2.69 -1.69", "S -0.94 5.86 -1.47", "Sn 4.57 -1.56 -0.07", "S 4.73 2.77 -1.60", "Sn -4.53 1.60 -0.11", "S -2.28 0.63 0.86", "S -4.52 -0.61 -1.42", "Sn -0.91 -4.77 0.25", "Sn -2.91 -1.68 0.37", "S -1.10 -2.76 1.86", "S -2.68 -3.58 -1.23"]}, "run_times": ["relaxation with r²SCAN+rVV10 in our DFT code (3 atoms): 7 s on 8 vCPUs (AMD EPYC).", "starting structures, relaxed by the learned potential PET-MAD-S 1.6 (46 atoms): 40 s on 4 vCPUs (AMD EPYC).", "r²SCAN+rVV10 relaxations in our DFT code, with searches for lower electronic states, 27 runs (46 to 47 atoms): 23 to 155 s each on 16 vCPUs (AMD EPYC, Intel Xeon).", "a search for resting places and paths, by the learned potential PET-MAD-S 1.6 (47 atoms): 428 s on 8 vCPUs (AMD EPYC).", "r²SCAN+rVV10 climbing elastic band in our DFT code, with a search for lower electronic states at its top, 5 runs (47 atoms): 116 to 661 s each on 16 vCPUs (AMD EPYC, Intel Xeon).", "single points in our DFT code, with searches for lower electronic states, by r²SCAN+rVV10, rev-vdW-DF2, RPBE, 4 runs (1 to 47 atoms): 138 to 226 s each on 16 vCPUs (AMD EPYC, Intel Xeon).", "HSE06+rVV10 single point in our DFT code, started from r²SCAN+rVV10's, with searches for lower electronic states, 2 runs (47 atoms): 241 to 266 s each on 16 vCPUs (AMD EPYC, Intel Xeon).", "single points in our DFT code, with searches for lower electronic states, by r²SCAN+rVV10 (46 atoms): 81 s on 16 vCPUs (Intel Xeon).", "HSE06+rVV10 single point in our DFT code, started from r²SCAN+rVV10's, with searches for lower electronic states, 2 runs (1 to 46 atoms): 15 to 21 s each on one H200.", "r²SCAN+rVV10 relaxation of the solid metal in our DFT code (1 atoms): 17 s on 8 vCPUs (AMD EPYC)."]}